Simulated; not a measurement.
{"formula": "CuUF6", "space_group": "P-1", "property": "magnetic ground state among collinear orders", "method": {"name": "r²SCAN+U (U = 1 eV on uranium)", "program": "dft", "known_error": "On oxides and halides of Ce and uranium we have tested it on only two measured magnets, which are too few to give its error."}, "notes": ["The moments are spins alone, and a site's is that within a sphere whose radius is about 0.4 of its atom's shortest bond.", "A label such as F3 counts that element's sites, in the structure's order.", "The values with spin–orbit coupling rest on a further run, with no atom moved and the spins started along c. All the others leave it out. A small change in an actinide's spin doesn't show that the coupling matters little.", "The moments on uranium are the spins alone, without the orbital moment, which opposes the spin and is usually as large or larger. The real moments on uranium, and their order, may be quite different, or they may vanish."], "caution": "Some of these results are doubtful; see the notes after them.", "values": {"magnetic_order": "ferrimagnetic", "kind_of_order_is_decided_in_this_method": true, "net_moment_μB_per_formula_unit": 1.0, "magnetisation_T": 0.096, "site_moments_μB": {"Cu": -0.7, "U": 1.53, "F3": -0.05, "F1": -0.05}, "with_spin_orbit": {"sizes_of_spin_moments_μB": {"Cu": 0.68, "U": 1.43}, "net_spin_moment_μB_per_formula_unit": 0.9}, "without_it_on_the_same_k_points": {"sizes_of_spin_moments_μB": {"Cu": 0.7, "U": 1.53}, "net_spin_moment_μB_per_formula_unit": 1.0}, "list_of_orders": [{"order": "the ground state's order (spins opposed in all of the Cu–U pairs at 3.89 Å, all at 4.08 Å and none of the Cu–Cu pairs at 5.17 Å)", "energy_meV_per_magnetic_atom": 0}, {"order": "spins opposed in all of the Cu–U pairs at 3.89 Å, none at 4.08 Å and all of the Cu–Cu pairs at 5.17 Å", "energy_meV_per_magnetic_atom": 1.7}, {"order": "spins opposed in half of the Cu–U pairs at 3.89 Å, all at 4.08 Å and all of the Cu–Cu pairs at 5.17 Å", "energy_meV_per_magnetic_atom": 9.0}]}, "structure": {"cell": {"a": 5.252, "b": 5.17, "c": 6.081, "alpha": 92.67, "beta": 118.33, "gamma": 117.42}, "sites": [["Cu", "1a", 0, 0, 0], ["U", "1g", 0, 0.5, 0.5], ["F", "2i", 0.1311, 0.3686, 0.2359], ["F", "2i", 0.1478, 0.2483, 0.7404], ["F", "2i", 0.5397, 0.9084, 0.7653]], "relaxed_in": "r²SCAN+U (U = 1 eV on uranium)", "starting_structure": "a calculated one, made by putting other elements into a structure from the Materials Project or the Crystallography Open Database and relaxing it with the learned potential PET-OMat"}, "ground_state": {"method": "r²SCAN+U", "program": "dft", "energy_above_hull_meV_per_atom": 61}, "notes_on_the_results": {"notes": ["By their coarse meshes of k-points, the list's energies can be several meV off.", "The crystal's relaxation moved far from the starting structure.", "Spins are opposed in all of the Cu–U pairs at 3.89 Å and in all at 4.08 Å.", "This is the lowest state found from 18 collinear starts. The list's distances and energies, per Cu or U atom, are from rougher runs with fewer k-points, on the structure relaxed from parallel spins. Some spins of a parallel start turned over by themselves, so there is no relaxed parallel state to compare with. The list leaves out further states, from +10.2 up.", "The electrons with a U may settle in several states, and this is the lowest that a search found in this cell.", "The crystal has moments on Cu, which has no U, and in our tests on such compounds so narrow a gap in r²SCAN+U was typically a seventh of HSE06's."]}}